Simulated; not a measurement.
{"formula": "MnFeNiSn", "space_group": "F-43m", "property": "magnetic ground state among collinear orders", "method": {"name": "r²SCAN", "program": "dft", "known_error": "On metals of V to Ni other than oxides and halides in our tests, it told rightly whether a magnet has a net moment or is an antiferromagnet in 82 of 96, made strong magnets' net moments 14% too large on average, and gave moments to 13 of 22 that have no magnetic order. Its competing phases and elements may have used any of our builds. Put on one zero, their energies agreed within 0.13 meV per atom in nine of ten, but about one magnetic run in fifty ended in another state."}, "notes": ["The moments are spins alone, and a site's is that within a sphere whose radius is about 0.4 of its atom's shortest bond.", "The values with spin–orbit coupling rest on a further run, with no atom moved and the spins started along c. All the others leave it out.", "The polarisation is averaged over about 0.1 eV.", "Moments that are too large can reverse the polarisation's sign, as they do in iron.", "r²SCAN puts the magnetic metals Cr, Fe and Co too low in energy beside many of their compounds, so one that has been made can seem unstable, most of all where that element is among its competing phases.", "In our tests r²SCAN made most magnetic metals' net moments too large, a few by over half. A weak moment can be several times too large, and even a large one may not be real."], "caution": "Some of these results are doubtful; see the notes after them.", "values": {"magnetic_order": "ferrimagnetic", "kind_of_order_is_decided_in_this_method": true, "net_moment_μB_per_formula_unit": 4.66, "magnetisation_T": 0.99, "site_moments_μB": {"Mn": 3.55, "Fe": [1.81, -2.45], "Ni": [0.51, 0.42]}, "spin_polarisation_at_fermi_level_percent": 41, "with_spin_orbit": {"sizes_of_spin_moments_μB": {"Mn": 3.54, "Fe": {"from": 1.8, "to": 2.46}, "Ni": 0.43}, "net_spin_moment_μB_per_formula_unit": 4.63}, "without_it_on_the_same_k_points": {"sizes_of_spin_moments_μB": {"Mn": 3.55, "Fe": {"from": 1.8, "to": 2.46}, "Ni": 0.43}, "net_spin_moment_μB_per_formula_unit": 4.63}, "list_of_orders": [{"order": "parallel spins (1.5 μB on Fe)", "energy_meV_per_magnetic_atom": 0}, {"order": "the ground state's order (spins opposed in 1/4 of the Fe–Mn pairs at 2.60 Å, none of the Mn–Mn pairs at 4.24 Å and half of the Fe–Fe pairs at 4.24 Å)", "energy_meV_per_magnetic_atom": 0.9}, {"order": "spins opposed in 1/4 of the Fe–Mn pairs at 2.60 Å, half of the Mn–Mn pairs at 4.24 Å and none of the Fe–Fe pairs at 4.24 Å", "energy_meV_per_magnetic_atom": 21}, {"order": "Fe opposed to Mn (spins opposed in all of the Fe–Mn pairs at 2.60 Å, none of the Mn–Mn pairs at 4.24 Å and none of the Fe–Fe pairs at 4.24 Å)", "energy_meV_per_magnetic_atom": 123}]}, "measured": ["Measured on NiFeMnSn (alloy, disordered quaternary Heusler, F-43m): saturation moment per atom 1.045 μB (magnetisation)."], "structure": {"cell": {"a": 6.032}, "sites": [["Mn", "4a", 0, 0, 0], ["Fe", "4c", 0.25, 0.25, 0.25], ["Ni", "4d", 0.75, 0.75, 0.75], ["Sn", "4b", 0.5, 0.5, 0.5]], "relaxed_in": "r²SCAN", "starting_structure": "a calculated one from the Open Quantum Materials Database"}, "ground_state": {"method": "r²SCAN", "program": "dft", "energy_above_hull_meV_per_atom": 97}, "notes_on_the_results": {"notes": ["By their coarse meshes of k-points, the list's energies can be several meV off.", "Spins are opposed in 1/4 of the Fe–Mn pairs at 2.61 Å and in none of the Mn–Ni pairs at 2.61 Å.", "This is the lowest state found from 16 collinear starts. The list's distances and energies, per magnetic atom, are from rougher runs with fewer k-points, on the structure relaxed from parallel spins. With the two compared states relaxed and with the full k-points, this state lies 7.5 meV per magnetic atom below parallel spins. The list leaves out further states, from +40 up. The atoms that count as magnetic here are all of the Mn, all of the Fe and 1/4 of the Ni.", "In its magnetic order, a distortion shifts atoms by up to 0.02 Å, which is averaged out in the structure that is given."]}}